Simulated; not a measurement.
{"formula": "C14H19NO", "space_group": "Pc", "property": "refractive index and optical absorption", "method": {"name": "r²SCAN+rVV10 by independent particles, moved to HSE06's gap, without excitons, local fields, phonons or spin–orbit coupling", "program": "dft", "known_error": "In our tests on three crystals of molecules or rare-gas atoms the refractive index was 6 to 9% too high, partly because their relaxed cells are denser than the measured ones."}, "notes": ["Local fields, which are strong in a molecule or a molecular ion, would lower the index most along its bonds, and can halve the birefringence, though they hardly changed a carbonate's.", "The onsets rest on HSE06's gap, which is too narrow in such crystals, and leave out excitons, which lower a real edge and so take back much of that error, or reverse it. In our two tests, that gap lay 0.3 and 0.4 eV above the measured edge of absorption.", "Coordinates of k are in the reciprocal axes of the conventional cell.", "The remaining notes are on the crystal's structure and ground state.", "In a crystal of molecules, the gap in r²SCAN+rVV10 was typically 35 to 45% narrower than by G₀W₀ in our tests."], "structure": {"cell": {"a": 5.013, "b": 8.875, "c": 13.496, "beta": 106.95}, "sites": [["C", "2a", 0, 0.0201, 0], ["C", "2a", 0.0874, 0.0906, 0.0906], ["C", "2a", 0.1697, 0.091, 0.4603], ["C", "2a", 0.194, 0.4546, 0.786], ["C", "2a", 0.1956, 0.3472, 0.8611], ["C", "2a", 0.248, 0.2292, 0.5318], ["C", "2a", 0.3711, 0.0712, 0.1669], ["C", "2a", 0.4209, 0.4494, 0.2974], ["C", "2a", 0.4238, 0.6651, 0.716], ["C", "2a", 0.4189, 0.0896, 0.7089], ["C", "2a", 0.4246, 0.3354, 0.9485], ["C", "2a", 0.4808, 0.7983, 0.1323], ["C", "2a", 0.6491, 0.4611, 0.3857], ["C", "2a", 0.6507, 0.432, 0.961], ["H", "2a", 0.0187, 0.2725, 0.8519], ["H", "2a", 0.0156, 0.4629, 0.7173], ["H", "2a", 0.0599, 0.2702, 0.549], ["H", "2a", 0.1501, 0.1562, 0.3185], ["H", "2a", 0.2383, 0.1256, 0.7328], ["H", "2a", 0.2481, 0.3546, 0.1472], ["H", "2a", 0.3156, 0.3178, 0.488], ["H", "2a", 0.366, 0.0367, 0.4579], ["H", "2a", 0.425, 0.2506, 1.0062], ["H", "2a", 0.5317, 0.0926, 0.127], ["H", "2a", 0.5351, 0.3098, 0.6721], ["H", "2a", 0.5942, 0.157, 0.3047], ["H", "2a", 0.5989, 0.0882, 0.7784], ["H", "2a", 0.6146, 0.3481, 0.1918], ["H", "2a", 0.6677, 0.1633, 0.6129], ["H", "2a", 0.8266, 0.3873, 0.3939], ["H", "2a", 0.8314, 0.4224, 0.0285], ["H", "2a", 0.789, 0.0388, 0.9504], ["H", "2a", 0.9452, 0.1649, 0.1147], ["O", "2a", 0.0145, 0.1327, 0.358], ["N", "2a", 0.4056, 0.1797, 0.2522]], "relaxed_in": "r²SCAN+rVV10", "starting_structure": "a measured one from the Crystallography Open Database"}, "values": {"refractive_index_at_long_wavelengths": 1.7, "electronic_permittivity": 2.87, "refractive_index_at_589_nm": 1.72, "refractive_index_at_589_nm_by_polarisation": {"at 28° from a": 1.68, "along b": 1.7, "at 45° from c": 1.79}, "birefringence_at_long_wavelengths": 0.096, "birefringence_at_589_nm": 0.106, "abbe_number": 34, "onset_of_direct_absorption_at_1_per_μm_eV": 5.28, "onset_above_band_gap_eV": 0.13, "onset_of_direct_absorption_at_10_per_μm_eV": 5.55, "direct_absorption_at_589_nm_per_μm": 0, "efficiency_of_an_ideal_solar_cell_0.5_μm_thick_by_direct_absorption_percent": 0.0}, "ground_state": {"method": "r²SCAN+rVV10", "program": "dft", "energy_above_hull_meV_per_atom": 147, "magnetic_order": "none"}, "notes_on_the_results": {"notes": ["Every transition is moved up by 0.92 eV, which makes the least direct gap 5.27 eV, as in HSE06. The band gap in HSE06 is 5.15 eV, and without phonons nothing is absorbed between the two.", "The transition across r²SCAN+rVV10's least direct gap, at a point near k = (0.5, 0.18, 0), is weak: its Kane energy 2|p|²/m is 0.15 eV, as a mean over polarisations. The first transition at that point whose mean Kane energy is 1 eV or more lies 0.33 eV higher.", "Some polarisation reaches 1 per μm at 5.27 eV, and at 5.41 eV all of them do, a spread of 0.14 eV. The first polarisation lies at 45° from c and the last at 27° from a, 90° apart.", "Up to 12 eV, the mean ε₂, smoothed by 0.1 eV, has a peak of 5.6 at 6.2 eV."]}, "run_times": {"this_property": ["HSE06 single point with band energies (70 atoms, 18 k-points, bands at 8 k-points): 23 s on 32 vCPUs (AMD EPYC).", "r²SCAN+rVV10 single point with independent-particle optics (70 atoms, 36 k-points, 18-point k-mesh for the optics, 238 bands, k·p interpolation between the k-points): 39 s on 16 vCPUs (AMD EPYC).", "r²SCAN+rVV10 single point with independent-particle optics (70 atoms, 36 k-points, 1 k-point for the optics, 100 empty bands): 40 s on 16 vCPUs (AMD EPYC).", "Together these used 33 vCPU-minutes."]}}